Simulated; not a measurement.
{"formula": "Nb4MoGe3", "space_group": "I4/mcm", "property": "plasma frequency and Fermi velocity", "method": {"name": "r²SCAN", "program": "The DFT code and BoltzTraP2 26.3.1", "known_error": "In our tests on 28 metals, its plasma frequencies missed the measured ones by 13% in the median and were mostly too high, most of all in the magnets Fe and FeSn, at 1.7 and 2.6 times the measured."}, "notes": ["BoltzTraP2 interpolated the bands from 1380 irreducible k-points. The sums over the Fermi surface are at 300 K, without spin–orbit coupling. The plasma frequency is Drude's, unscreened. All electrons are taken to have one mean free path λ, which isn't calculated. Correlations that make electrons heavier are left out."], "values": {"plasma_frequency_eV": 3.08, "rms_fermi_velocity_1e5_m_per_s": 3.17, "resistivity_times_mean_free_path_1e-16_ohm_m2": 17.8, "lowest_plasma_frequency_eV": 2.79, "highest_plasma_frequency_eV": 3.6, "resistivity_times_mean_free_path_along_best_axis_1e-16_ohm_m2": 13.2, "resistivity_times_mean_free_path_along_worst_axis_1e-16_ohm_m2": 21.6}, "structure": {"cell": {"a": 10.117, "c": 5.094}, "sites": [["Nb", "16k", 0.0774, 0.2239, 0], ["Mo", "4b", 0, 0.5, 0.25], ["Ge", "4a", 0, 0, 0.25], ["Ge", "8h", 0.1633, 0.6633, 0]], "relaxed_in": "r²SCAN", "starting_structure": "a calculated one from the Alexandria database"}, "ground_state": {"method": "r²SCAN", "program": "dft", "energy_above_hull_meV_per_atom": 0, "magnetic_order": "none"}, "notes_on_the_results": {"notes": ["The plasma frequency is 2.79 eV in the ab plane and 3.60 along c, with a root mean square of 3.08. On their own k-mesh, these sums have 0.59 states per eV and atom at the Fermi level.", "The resistivity times λ is 21.6 × 10⁻¹⁶ Ω m² in the ab plane and 13.2 along c, with a harmonic mean of 17.8."]}, "run_times": {"this_property": ["r²SCAN single point with band energies, 10 runs (16 atoms, 160 k-points): from 10 s (bands at 42 k-points) to 40 s (bands at 690 k-points) on 16 vCPUs (AMD EPYC), summing to 5.1 min.", "BoltzTraP2, band interpolation and Boltzmann transport, 5 runs (16 atoms): from 2 s (7 bands, 42 irreducible k-points) to 13 s (8 bands, 1,380 irreducible k-points) on 4 vCPUs (Intel Xeon), summing to 23 s.", "Together these used 83 vCPU-minutes."]}}